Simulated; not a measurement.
{"formula": "Tl6PbBr8", "space_group": "R-3", "property": "relaxed structure and formation energy", "method": {"name": "r²SCAN+rVV10", "program": "dft", "known_error": "On compounds with a large volume per atom in our tests, it missed measured formation enthalpies by 0.06 eV per atom and volumes by 1.7% on average. Its competing phases and elements may have used any of our builds. Put on one zero, their energies agreed within 0.13 meV per atom in nine of ten, but about one magnetic run in fifty ended in another state."}, "notes": ["A learned potential took the relaxation's first steps, and DFT finished it. No distortion of lower symmetry was looked for, except any that an order of spins or orbitals brings, so the crystal may be unstable against one.", "The values with spin–orbit coupling rest on a further run, with no atom moved. All the others leave it out. In our tests on four compounds of Pb, formation energies lay 0.12 eV per atom below measured enthalpies on average without the coupling, and 0.03 below with it.", "The hull is built from a list of measured and predicted phases of these elements, in the same method. Most of those were relaxed by a learned potential and then loosely by DFT, which in a few left the potential's cell as it was.", "Without spin–orbit coupling, which lowers free atoms of Tl, Pb, Bi and Po, the cohesive energy is too high.", "A label such as Br1 counts that element's sites, in the structure's order.", "The formation energy is relative to hcp Tl, fcc Pb and solid Br₂.", "Our list of phases has no other structure of this formula, so none was compared.", "Without spin–orbit coupling, the gap in r²SCAN+rVV10 of a halide of Tl or Pb is typically about 10% too narrow.", "With spin–orbit coupling a gap in r²SCAN+rVV10 is usually too narrow, so it needn't be nearer the real one than the gap without."], "values": {"formation_energy_eV_per_atom": -0.946, "energy_above_hull_meV_per_atom": 36, "cohesive_energy_eV_per_atom": 2.88, "band_gap_eV": 3.22, "gap_is_direct": false, "least_direct_gap_eV": 3.26, "density_g_per_cm3": 6.53, "volume_Å3_per_atom": 35.13, "magnetic_order": "none", "formation_energy_with_spin_orbit_eV_per_atom": -0.859, "band_gap_with_spin_orbit_eV": 2.76, "least_direct_gap_with_spin_orbit_eV": 2.76, "dimensions_of_bonding": 3, "is_polar": false, "nearest_neighbours_Å": {"Pb–Br": 3.01, "Tl–Br": 3.24}, "neighbours": {"Tl": "7 Br at 3.24 to 3.47 Å and 1 Tl at 3.64 Å", "Pb": "6 Br at 3.01 Å [PbBr₆ octahedron]", "Br1": "6 Tl (3 at 3.24 and 3 at 3.45 Å)", "Br2": "1 Pb at 3.01 Å and 5 Tl at 3.27 to 3.47 Å"}, "lowest_mixture_of_other_formulas": [{"formula": "Tl3PbBr5", "space_group": "P2_12_12_1", "share_of_atoms": 0.6, "formation_energy_eV_per_atom": -1.0, "structure_is_from": "the Materials Project"}, {"formula": "TlBr", "space_group": "Pm-3m", "share_of_atoms": 0.4, "formation_energy_eV_per_atom": -0.954, "structure_is_from": "the Materials Project"}], "energy_above_that_mixture_meV_per_atom": 36}, "structure": {"cell": {"a": 9.736, "c": 19.26}, "sites": [["Tl", "18f", 0.0141, 0.401, 0.9226], ["Pb", "3a", 0, 0, 0], ["Br", "6c", 0, 0, 0.3332], ["Br", "18f", 0.0042, 0.2565, 0.0884]], "relaxed_in": "r²SCAN+rVV10", "before_relaxation": {"source": "a calculated one from the Alexandria database", "space_group": "R-3", "cell": {"a": 9.995, "c": 19.681}, "sites": [["Tl", "18f", 0.0238, 0.4029, 0.9223], ["Pb", "3a", 0, 0, 0], ["Br", "6c", 0, 0, 0.3311], ["Br", "18f", 0.0073, 0.2554, 0.0868]]}}, "notes_on_the_results": {"notes": ["Through its 7 Br, Tl shares faces with 3 Tl and 1 Pb, edges with 7 Tl, and corners with 6 Tl and 2 Pb. Through its 6 Br, Pb shares faces with 6 Tl, and corners with 12 Tl.", "The relaxed crystal is itself among the listed phases, one from Alexandria.", "No moments survive from a start with parallel spins.", "The band gap is indirect, from a point near k = (0.42, 0.16, 0.1) to a point near k = (0.6, −0.34, 0.78). At their nearest, the two edges' k-points lie 0.14 Å⁻¹ apart. The least direct gap lies at a point near k = (0.57, −0.27, 0.78). Here k is in the reciprocal axes of the conventional cell."]}, "run_times": {"relaxation_and_ground_state": ["The learned potential PET-MAD, first guess at the structure, which DFT may not use (15 atoms): 10 s on 4 vCPUs (Intel Xeon).", "r²SCAN+rVV10 single point (15 atoms, 3×3×3 k-mesh, spin-polarised): 7 s on 16 vCPUs (AMD EPYC).", "r²SCAN+rVV10 single point (15 atoms, 16 k-points): 4 s on 4 vCPUs (AMD EPYC 9R45).", "r²SCAN+rVV10 relaxation (15 atoms, 3×3×3 k-mesh, 6 steps): 12 s on 4 vCPUs (AMD EPYC 9R45).", "r²SCAN+rVV10 relaxation (15 atoms, 80 k-points, 2 steps): 6 s on 16 vCPUs (AMD EPYC).", "r²SCAN+rVV10 single point with band energies, 2 runs (15 atoms, 3×3×3 k-mesh): 51 s (bands at 44 k-points) and 63 s (bands at 60 k-points) on 4 vCPUs.", "r²SCAN+rVV10 single point with band energies (15 atoms, 3×3×3 k-mesh, bands at 45 k-points): 8 s on 16 vCPUs (AMD EPYC).", "r²SCAN+rVV10+SOC single point with band energies, 2 runs (15 atoms, 16 k-points): 3 s (with a search for the band edges over many further k-points) and 3 s (bands at 11 k-points) on one H100 GPU.", "Together these used 15 vCPU-minutes and 6 s of an H100."]}}